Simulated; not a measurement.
{"series": "Ions by the loss of OEt from Ga(OEt)X, in the gas", "what_changes": "the ligand X", "about": "These values are gathered from the members' own records, and the series may have further members that aren't given here. A pair of members is compared in the methods that have both. The methods disagree on it if two put it in opposite orders, each by more than any stated margin, and it's otherwise too close to tell if one is within that margin. Signs are counted likewise. A percentage is null where the mean size is within the margin. Agreement between methods doesn't show that they're right.", "quantities": [{"quantity": "the threshold at 0 K of dissociative attachment, with the electron on what is lost, in eV", "methods_and_checks": ["A threshold is the least energy that an electron has to bring for the parts at rest, with no barrier or resonance calculated, and a negative one means that the step gives out energy. Single points in PySCF, in a triple-zeta basis with diffuse functions (quadruple zeta for CCSD(T)), on ωB97X-D3(BJ) structures, with a shared spin–orbit shift and, unless the value is vertical, zero-point energy. A member may never have been made. Each ion has the lowest form that any start reached. Other isomers weren't searched for, and may lie lower. Thresholds of attachment aren't checked against measurements."], "members": [{"member": "e⁻ + GaH(OEt) → GaH + OEt⁻ (X = H)", "ωB97M-V": 0.64, "PBE0-D3(BJ)": 0.78, "r²SCAN-D4": 0.89, "B2GP-PLYP-D3(BJ)": 0.81, "CCSD(T)": 0.7}, {"member": "e⁻ + GaMe(OEt) → GaMe + OEt⁻ (X = Me)", "ωB97M-V": 0.62, "PBE0-D3(BJ)": 0.75, "r²SCAN-D4": 0.84, "B2GP-PLYP-D3(BJ)": 0.76, "CCSD(T)": 0.69}, {"member": "e⁻ + GaCl(OEt) → GaCl + OEt⁻ (X = Cl)", "ωB97M-V": -0.21, "PBE0-D3(BJ)": -0.08, "r²SCAN-D4": 0.0, "B2GP-PLYP-D3(BJ)": -0.07, "CCSD(T)": -0.14}, {"member": "e⁻ + Ga(OEt)2 → Ga(OEt) + OEt⁻ (X = OEt, ethoxo)", "ωB97M-V": -0.16, "PBE0-D3(BJ)": -0.02, "r²SCAN-D4": 0.06, "B2GP-PLYP-D3(BJ)": -0.03, "CCSD(T)": -0.08}], "agreement": {"margin": 0.05, "all methods": {"on_each_member's_sign": {"agree": 2, "disagree": 1, "too_close_to_tell": 1}, "on_each_pair's_order": {"agree": 4, "disagree": 0, "too_close_to_tell": 2}}, "PBE0-D3(BJ) against ωB97M-V": {"on_each_member's_sign": {"agree": 3, "disagree": 0, "too_close_to_tell": 1}, "on_each_pair's_order": {"agree": 4, "disagree": 0, "too_close_to_tell": 2}, "mean_difference": 0.135, "mean_absolute_difference_as_percent_of_the_mean_size": 33.1, "mean_absolute_difference_in_changes_between_members_as_percent_of_their_mean_size": 1.2}, "r²SCAN-D4 against ωB97M-V": {"on_each_member's_sign": {"agree": 2, "disagree": 1, "too_close_to_tell": 1}, "on_each_pair's_order": {"agree": 4, "disagree": 0, "too_close_to_tell": 2}, "mean_difference": 0.225, "mean_absolute_difference_as_percent_of_the_mean_size": 55.2, "mean_absolute_difference_in_changes_between_members_as_percent_of_their_mean_size": 3.6}, "B2GP-PLYP-D3(BJ) against ωB97M-V": {"on_each_member's_sign": {"agree": 3, "disagree": 0, "too_close_to_tell": 1}, "on_each_pair's_order": {"agree": 4, "disagree": 0, "too_close_to_tell": 2}, "mean_difference": 0.145, "mean_absolute_difference_as_percent_of_the_mean_size": 35.6, "mean_absolute_difference_in_changes_between_members_as_percent_of_their_mean_size": 3.6}, "CCSD(T) against ωB97M-V": {"on_each_member's_sign": {"agree": 4, "disagree": 0}, "on_each_pair's_order": {"agree": 4, "disagree": 0, "too_close_to_tell": 2}, "mean_difference": 0.07, "mean_absolute_difference_as_percent_of_the_mean_size": 17.2, "mean_absolute_difference_in_changes_between_members_as_percent_of_their_mean_size": 1.8}}}, {"quantity": "the threshold at 0 K of dissociative ionisation, in eV", "methods_and_checks": ["A threshold is the least energy that an electron has to bring for the parts at rest, with no barrier or resonance calculated, and a negative one means that the step gives out energy. Single points in PySCF, in a triple-zeta basis with diffuse functions (quadruple zeta for CCSD(T)), on ωB97X-D3(BJ) structures, with a shared spin–orbit shift and, unless the value is vertical, zero-point energy. A member may never have been made. Each ion has the lowest form that any start reached. Other isomers weren't searched for, and may lie lower. The check that follows covers only the members that are marked as within it. On 16 measured thresholds of dissociative ionisation (of halomethanes, three hydrides and three carbonyls), ωB97M-V is off by a mean of 0.25 eV (2.1%), which passes the limit of 3% that was set beforehand, as do its trends."], "members": [{"member": "e⁻ + GaH(OEt) → GaH⁺ + OEt + 2 e⁻ (X = H)", "note": "OEt keeps 1 imaginary mode, of up to 64i cm⁻¹, which pushing the atoms that way didn't remove.", "ωB97M-V": 10.64, "PBE0-D3(BJ)": 10.6, "r²SCAN-D4": 10.73, "B2GP-PLYP-D3(BJ)": 10.77, "CCSD(T)": 10.85}, {"member": "e⁻ + GaMe(OEt) → GaMe⁺ + OEt + 2 e⁻ (X = Me)", "note": "OEt keeps 1 imaginary mode, of up to 64i cm⁻¹, which pushing the atoms that way didn't remove.", "ωB97M-V": 9.98, "PBE0-D3(BJ)": 9.92, "r²SCAN-D4": 10.06, "B2GP-PLYP-D3(BJ)": 10.13, "CCSD(T)": 10.23}, {"member": "e⁻ + GaCl(OEt) → GaCl⁺ + OEt + 2 e⁻ (X = Cl)", "note": "OEt keeps 1 imaginary mode, of up to 64i cm⁻¹, which pushing the atoms that way didn't remove.", "ωB97M-V": 11.26, "PBE0-D3(BJ)": 11.2, "r²SCAN-D4": 11.33, "B2GP-PLYP-D3(BJ)": 11.38, "CCSD(T)": 11.45}, {"member": "e⁻ + Ga(OEt)2 → Ga(OEt)⁺ + OEt + 2 e⁻ (X = OEt, ethoxo)", "note": "ωB97M-V is 0.43 eV from CCSD(T) for this value, so the main value is unsure. OEt keeps 1 imaginary mode, of up to 64i cm⁻¹, which pushing the atoms that way didn't remove.", "ωB97M-V": 10.18, "PBE0-D3(BJ)": 10.14, "r²SCAN-D4": 10.35, "B2GP-PLYP-D3(BJ)": 10.54, "CCSD(T)": 10.61}], "agreement": {"margin": 0.05, "all methods": {"on_each_member's_sign": {"agree": 4, "disagree": 0}, "on_each_pair's_order": {"agree": 6, "disagree": 0}}, "PBE0-D3(BJ) against ωB97M-V": {"on_each_member's_sign": {"agree": 4, "disagree": 0}, "on_each_pair's_order": {"agree": 6, "disagree": 0}, "mean_difference": -0.05, "mean_absolute_difference_as_percent_of_the_mean_size": 0.5, "mean_absolute_difference_in_changes_between_members_as_percent_of_their_mean_size": 1.9}, "r²SCAN-D4 against ωB97M-V": {"on_each_member's_sign": {"agree": 4, "disagree": 0}, "on_each_pair's_order": {"agree": 6, "disagree": 0}, "mean_difference": 0.103, "mean_absolute_difference_as_percent_of_the_mean_size": 1.0, "mean_absolute_difference_in_changes_between_members_as_percent_of_their_mean_size": 7.2}, "B2GP-PLYP-D3(BJ) against ωB97M-V": {"on_each_member's_sign": {"agree": 4, "disagree": 0}, "on_each_pair's_order": {"agree": 6, "disagree": 0}, "mean_difference": 0.19, "mean_absolute_difference_as_percent_of_the_mean_size": 1.8, "mean_absolute_difference_in_changes_between_members_as_percent_of_their_mean_size": 17.2}, "CCSD(T) against ωB97M-V": {"on_each_member's_sign": {"agree": 4, "disagree": 0}, "on_each_pair's_order": {"agree": 6, "disagree": 0}, "mean_difference": 0.27, "mean_absolute_difference_as_percent_of_the_mean_size": 2.6, "mean_absolute_difference_in_changes_between_members_as_percent_of_their_mean_size": 17.7}}}, {"quantity": "the threshold at 0 K of dissociative attachment, with the electron on what remains, in eV", "methods_and_checks": ["A threshold is the least energy that an electron has to bring for the parts at rest, with no barrier or resonance calculated, and a negative one means that the step gives out energy. Single points in PySCF, in a triple-zeta basis with diffuse functions (quadruple zeta for CCSD(T)), on ωB97X-D3(BJ) structures, with a shared spin–orbit shift and, unless the value is vertical, zero-point energy. A member may never have been made. Each ion has the lowest form that any start reached. Other isomers weren't searched for, and may lie lower. Thresholds of attachment aren't checked against measurements."], "members": [{"member": "e⁻ + GaH(OEt) → GaH⁻ + OEt (X = H)", "note": "OEt keeps 1 imaginary mode, of up to 64i cm⁻¹, which pushing the atoms that way didn't remove.", "ωB97M-V": 2.14, "PBE0-D3(BJ)": 2.03, "r²SCAN-D4": 2.08, "B2GP-PLYP-D3(BJ)": 2.35, "CCSD(T)": 2.24}, {"member": "e⁻ + GaCl(OEt) → GaCl⁻ + OEt (X = Cl)", "note": "OEt keeps 1 imaginary mode, of up to 64i cm⁻¹, which pushing the atoms that way didn't remove.", "ωB97M-V": 1.18, "PBE0-D3(BJ)": 1.11, "r²SCAN-D4": 1.18, "B2GP-PLYP-D3(BJ)": 1.38, "CCSD(T)": 1.33}], "agreement": {"margin": 0.05, "all methods": {"on_each_member's_sign": {"agree": 2, "disagree": 0}, "on_each_pair's_order": {"agree": 1, "disagree": 0}}, "PBE0-D3(BJ) against ωB97M-V": {"on_each_member's_sign": {"agree": 2, "disagree": 0}, "on_each_pair's_order": {"agree": 1, "disagree": 0}, "mean_difference": -0.09, "mean_absolute_difference_as_percent_of_the_mean_size": 5.4, "mean_absolute_difference_in_changes_between_members_as_percent_of_their_mean_size": 4.2}, "r²SCAN-D4 against ωB97M-V": {"on_each_member's_sign": {"agree": 2, "disagree": 0}, "on_each_pair's_order": {"agree": 1, "disagree": 0}, "mean_difference": -0.03, "mean_absolute_difference_as_percent_of_the_mean_size": 1.8, "mean_absolute_difference_in_changes_between_members_as_percent_of_their_mean_size": 6.3}, "B2GP-PLYP-D3(BJ) against ωB97M-V": {"on_each_member's_sign": {"agree": 2, "disagree": 0}, "on_each_pair's_order": {"agree": 1, "disagree": 0}, "mean_difference": 0.205, "mean_absolute_difference_as_percent_of_the_mean_size": 12.3, "mean_absolute_difference_in_changes_between_members_as_percent_of_their_mean_size": 1.0}, "CCSD(T) against ωB97M-V": {"on_each_member's_sign": {"agree": 2, "disagree": 0}, "on_each_pair's_order": {"agree": 1, "disagree": 0}, "mean_difference": 0.125, "mean_absolute_difference_as_percent_of_the_mean_size": 7.5, "mean_absolute_difference_in_changes_between_members_as_percent_of_their_mean_size": 5.2}}}]}